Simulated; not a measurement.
{"step": "SiH4* + I* → SiH3* + HI*", "face": "ZrSi₂(021)", "about": "Part of a network of reactions for the thermal atomic layer deposition of ZrSi2 on itself. The slab was cut from the crystal at rev-vdW-DF2's lattice (a = 3.698, b = 14.789, c = 3.674 Å), and is 8.9 Å thick, with its lowest 56% of atoms held and Si outermost. In rev-vdW-DF2 it had the lowest surface energy, by only 2.8%, of 36 endings of 9 low-index faces that aren't polar, each in its smallest cell, at chemical potentials midway between those of the film's equilibria with its two neighbouring solids. In rev-vdW-DF2's tests of this slab with Cl, CO and an adatom, a finer k-mesh than the energies' moved an energy of adsorption by up to 0.02 eV (1.3%), a wider cell (where the site was the same) by 0.03 eV (2.3%), and more held layers by 0.10 eV (7.1%), where the percentages are of those energies' mean size. By rev-vdW-DF2's static energies this ending would take up more Si even at the film's Si-poor limit, so a lone fragment here binds to a face that would probably be partly covered.", "method": "Plane-wave PAW DFT in our DFT code. rev-vdW-DF2 made the structures and vibrations, from starts that learned potentials proposed, and r²SCAN+rVV10, optB88-vdW and RPBE are single points on those structures. optB88-vdW is close kin to rev-vdW-DF2, so their agreement shows little, and RPBE has no dispersion, so it binds large fragments too weakly. A star marks what is adsorbed. Each fragment is alone in its cell on a clean face, where a film that grows is crowded and rough. Energies are electronic, with no zero-point energy unless they say so. The slab is Zr18Si36, with its lowest 30 atoms held, in a cell of 0.92 nm² by 27.5 Å, with a dipole correction. Its k-mesh is 2×2 shifted for structures and 3×3 for energies, which are extrapolated from a Gaussian smearing of 0.2 eV. Each energy had a search for lower electronic states. rev-vdW-DF2's also tested for a magnet, and the other methods have spin only where it found one. Wavenumbers are with the slab held still, so by the reduced mass the stretch of a bond to one of its atoms is too low, by up to about half where that atom is much the lighter. Reactants and products are each at their lowest found, and apart, from runs that aren't among those timed here. For a metal complex that any cycle doses, a whole silane, H2, O2, O3 and N2O, that is only among the forms in which it lands from the gas. Atoms count as bonded within 1.22 times the sum of their covalent radii plus 0.1 Å, and hollows of different stacking aren't told apart.", "search": "The learned potential PET-MAD began 36 scans and 80 guesses with the bonds half made, and refined the lowest, which it also tried at 24 other places. Another learned potential climbed from 32 copies of the lowest tops. DFT tried 2 of the lowest paths, and a lower one may exist. Moves between sites and conformers are taken to be faster than the step. One calculator jumped between all these structures, which is the likely cause of any warning on its trajectory's energy.", "known_errors": ["Against 15 barriers of small molecules on Ru, Rh, Ir and NiAl, derived from measurements (three are those of functionals that match molecular beams, one of them RPBE), the mean absolute error was 0.41 eV (46% of the mean size) in rev-vdW-DF2, 0.50 (55%) in r²SCAN+rVV10, 0.35 (39%) in optB88-vdW and 0.16 (18%) in RPBE. On average rev-vdW-DF2 put the 7 from the gas 0.56 eV (77%) too low, the 5 splittings on the surface 0.29 eV (31%) too low and the 3 recombinations 0.28 eV (22%) too high. In rev-vdW-DF2, 29 differences between them of over 0.2 eV (0.87 on average) were 58% off, and 86% had the right sign. So rev-vdW-DF2 missed our pass mark (0.2 eV and 25%, with differences under 50% off and 85% right in sign). RPBE met it. Trends between faces are barely tested. No measured case had a halogen, a precursor or a large ligand, or was on Mo or a silicide.", "A random 162 steps were searched again on PET-MAD alone, about three times as hard and from another seed. In rev-vdW-DF2 its top was over 0.1 eV lower (about 14% of a typical barrier) in 24, and that much higher in 11. Only 10 of the lower ones were converged saddles that lead to the products, and those were at most 0.5 eV lower.", "As a test of the program alone, VASP made r²SCAN+rVV10 single points on the same structures for 1099 steps of smaller fragments without spin. Its barriers differed from our DFT code's by a mean 0.004 eV (0.6% of their mean size), and by at most 0.03."], "outcome": "The top is a saddle that was converged on DFT's forces, with a negative curvature along its mode. DFT relaxations from its two sides gave the structures before and after it. Those could stop at 0.05 eV/Å, so either may be a shelf and no true minimum.", "top_above_the_reactants_eV": {"rev-vdW-DF2": 1.55, "r²SCAN+rVV10": 1.66, "optB88-vdW": 1.66, "RPBE": 1.7, "range": "0.15 eV, 9% of their mean size (0.11 eV without RPBE)"}, "reaction_energy_eV": {"rev-vdW-DF2": 0.61, "r²SCAN+rVV10": 0.65, "optB88-vdW": 0.67, "RPBE": 0.61, "range": "0.06 eV, 9% of their mean size (0.06 eV without RPBE)", "signs": "agree"}, "rates": {"about": "By transition-state theory, at kT/h over the highest in free energy of the top and the two sides, with no tunnelling, diffusion or count of equivalent paths. Where two fragments meet, a constant is per site, and is to be multiplied by both coverages. The adsorbate's atoms vibrate harmonically on a rigid slab, with imaginary modes and those under 50 cm⁻¹ raised to that, which understates the entropy of what is loosely bound.", "°C": [200, 300, 400], "forward": {"rev-vdW-DF2_zero_point_change_to_the_top_eV": -0.11, "rev-vdW-DF2_prefactor_over_the_top_at_300_°C_per_s": "4.2e+11", "log10_rate_constant_per_s": {"rev-vdW-DF2": [-3.7, -1.1, 0.8], "r²SCAN+rVV10": [-4.9, -2.0, 0.0], "optB88-vdW": [-5.0, -2.1, 0.0], "RPBE": [-5.3, -2.4, -0.3], "range": [1.6, 1.3, 1.1], "range_without_RPBE": [1.3, 1.0, 0.8]}}, "backward": {"rev-vdW-DF2_zero_point_change_to_the_top_eV": -0.06, "rev-vdW-DF2_prefactor_over_the_top_at_300_°C_per_s": "1.4e+12", "log10_rate_constant_per_s": {"rev-vdW-DF2": [2.8, 4.4, 5.6], "r²SCAN+rVV10": [2.0, 3.8, 5.0], "optB88-vdW": [2.2, 3.9, 5.1], "RPBE": [1.2, 3.1, 4.4], "range": [1.6, 1.3, 1.2], "range_without_RPBE": [0.8, 0.6, 0.6]}}}, "in_rev-vdW-DF2": {"apart": {"SiH4*": "Si to 1 Zr; H to 1 Zr", "I*": "I to 1 Si and 1 Zr", "HI*": "I to 1 Zr", "SiH3*": "Si to 1 Si and 1 Zr; H to 1 Zr"}, "along_the_path": {"before": {"eV_against_the_top_on_the_structures_mesh": -1.13, "parting_Si1–H4_Å": 1.49, "forming_H4–I6_Å": 3.91, "bonded": "H to 1 Zr; I to 1 Si and 2 Zr"}, "top": {"eV_against_the_top_on_the_structures_mesh": 0.0, "parting_Si1–H4_Å": 2.07, "forming_H4–I6_Å": 1.87, "bonded": "Si to 1 Si and 1 Zr; H to 1 Zr; I to 1 Si and 1 Zr"}, "after": {"eV_against_the_top_on_the_structures_mesh": -0.39, "parting_Si1–H4_Å": 3.79, "forming_H4–I6_Å": 1.66, "bonded": "Si to 1 Si and 1 Zr; H to 1 Zr; I to 1 Zr"}}, "at_the_top": {"bonds_to_the_slab_Å": {"Si1–Si(s)": [2.39], "Si1–Zr(s)": [3.06], "H2–Zr(s)": [2.04], "I6–Si(s)": [2.83], "I6–Zr(s)": [2.97]}, "own_bonds_Å": {"Si1–H2": 1.61, "Si1–H3": 1.5, "Si1–H5": 1.5, "H4–I6": 1.87}, "bader_charge_e": -0.43, "bader_charges_e": {"Si1": 1.76, "H2": -0.64, "H3": -0.63, "H4": -0.21, "H5": -0.63, "I6": -0.08}, "work_function_eV": {"clean": 4.95, "with_it": 4.63}, "d_band_centre_of_the_bonded_atoms_when_clean_eV": 1.3, "largest_move_of_a_slab_atom_Å": 0.24, "wavenumbers_cm-1": "469i 52 83 109 123 176 277 403 425 546 675 809 844 1056 1131 1588 2088 2119", "structure_Å": "Si1 0.00 0.00 1.49; H2 1.45 -0.11 0.81; H3 0.14 -1.20 2.37; H4 -1.83 0.55 2.29; H5 0.30 1.27 2.22; I6 -2.77 2.04 1.67; Zr(s) 1.40 -0.01 -1.23; Si(s) -1.30 -0.40 -0.48; Zr(s) -3.57 1.11 -1.04; Si(s) -4.23 3.80 0.01"}}, "notes": ["SiH4* is taken as it lands from the gas, with no full bond from its Si to the slab. A form with one may be much lower, and may be the one in which it lands on another face."], "run_times": ["a search for a fragment's poses with the learned potential PET-MAD (59 atoms): 126 s on 16 vCPUs (Intel Xeon).", "a search for a step's saddles with the learned potential PET-MAD (60 atoms): 2,438 s on 16 vCPUs (AMD EPYC).", "rev-vdW-DF2 search for a saddle and its ends in our DFT code, with the learned potential PET-MAD choosing the steps (60 atoms): 459 s on 16 vCPUs (AMD EPYC).", "rev-vdW-DF2 relaxation of a slab in our DFT code (54 atoms): 18 s on 16 vCPUs (AMD EPYC).", "rev-vdW-DF2 single point on a slab in our DFT code, with a search for lower electronic states, 3 runs (54 to 60 atoms): 10 to 330 s each on 16 vCPUs (AMD EPYC, Intel Xeon).", "r²SCAN+rVV10 single point on a slab in our DFT code, with a search for lower electronic states, 2 runs (54 to 60 atoms): 72 to 227 s each on 16 vCPUs (AMD EPYC, Intel Xeon).", "optB88-vdW single point on a slab in our DFT code, with a search for lower electronic states, 2 runs (54 to 60 atoms): 56 to 75 s each on 16 vCPUs (Intel Xeon).", "RPBE single point on a slab in our DFT code, with a search for lower electronic states, 2 runs (54 to 60 atoms): 42 to 43 s each on 16 vCPUs (AMD EPYC, Intel Xeon).", "searches for saddles and their ends with a learned potential, and not DFT (60 atoms): 27 s on one shared H100.", "rev-vdW-DF2 force constants of an adsorbate by finite differences in our DFT code (60 atoms): 360 s on 16 vCPUs (Intel Xeon)."]}